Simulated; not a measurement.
{"formula": "RaLa2MnS5", "space_group": "I4/mcm", "property": "relaxed structure and formation energy", "method": {"name": "r²SCAN+rVV10", "program": "dft", "known_error": "On compounds with a large volume per atom in our tests, it missed measured formation enthalpies by 0.06 eV per atom and volumes by 1.7% on average."}, "notes": ["DFT took every step of the relaxation. No distortion of lower symmetry was looked for, except any that an order of spins or orbitals brings, so the crystal may be unstable against one.", "The values with spin–orbit coupling rest on a further run, with no atom moved and the spins started along c. All the others leave it out.", "The hull is built from a list of measured and predicted phases of these elements, in the same method. Most of those were relaxed by a learned potential and then loosely by DFT, which in a few left the potential's cell as it was.", "In our tests the cohesive energies of 22 transition metals missed by 0.4 eV per atom on average, and a compound carries its elements' errors in proportion.", "A label such as S1 counts that element's sites, in the structure's order.", "Our list of phases has no other structure of this formula, so none was compared.", "Nearly all the compounds of Ra from which the hull is built are copies of like elements' compounds, so a missing competing phase is likelier than usual.", "Radium has no stable isotope, so this crystal is radioactive.", "Without a U, the gap in r²SCAN+rVV10 of a compound with moments on an open d shell can be several times too narrow.", "r²SCAN+rVV10 can choose the wrong magnetic order, or give one to a crystal that really has none."], "structure": {"cell": {"a": 8.026, "c": 13.847}, "sites": [["Ra", "4a", 0, 0, 0.25], ["La", "8h", 0.1625, 0.6625, 0], ["Mn", "4b", 0, 0.5, 0.25], ["S", "4c", 0, 0, 0], ["S", "16l", 0.15, 0.65, 0.3658]], "relaxed_in": "r²SCAN+rVV10", "before_relaxation": {"source": "a guess, made by putting other elements into another crystal's structure, with its cell estimated from like compounds, by learned potentials and a fit to DFT's volumes", "space_group": "I4/mcm", "cell": {"a": 8.148, "c": 13.771}, "sites": [["Ra", "4a", 0, 0, 0.25], ["La", "8h", 0.1623, 0.6623, 0], ["Mn", "4b", 0, 0.5, 0.25], ["S", "4c", 0, 0, 0], ["S", "16l", 0.1514, 0.6514, 0.3649]]}}, "values": {"formation_energy_eV_per_atom": -2.229, "energy_above_hull_meV_per_atom": 0, "cohesive_energy_eV_per_atom": 5.45, "band_gap_eV": 1.56, "gap_is_direct": false, "least_direct_gap_eV": 1.83, "density_g_per_cm3": 5.35, "volume_Å3_per_atom": 24.78, "magnetic_order": "antiferromagnetic", "kind_of_order_is_decided_in_this_method": true, "net_moment_μB_per_formula_unit": 0.0, "formation_energy_with_spin_orbit_eV_per_atom": -2.228, "band_gap_with_spin_orbit_eV": 1.53, "dimensions_of_bonding": 3, "is_polar": false, "nearest_neighbours_Å": {"Mn–S": 2.34, "La–S": 2.82, "Ra–S": 3.45}, "neighbours": {"Ra": "10 S (8 at 3.45 and 2 at 3.46 Å)", "La": "8 S (2 at 2.82, 2 at 3.01 and 4 at 3.12 Å) and 1 La at 3.69 Å", "Mn": "4 S at 2.34 Å [MnS₄ tetrahedron, angles 93 to 118°]", "S1": "4 La at 3.01 Å and 2 Ra at 3.46 Å", "S2": "1 Mn at 2.34 Å, 3 La (1 at 2.82 and 2 at 3.12 Å) and 2 Ra at 3.45 Å"}, "shortest_distances_of_other_pairs_Å": {"La–Mn": 3.92}, "lowest_mixture_of_other_formulas": [{"formula": "La2S3", "space_group": "Pnma", "share_of_atoms": 0.556, "formation_energy_eV_per_atom": -2.538, "structure_is_from": "the Materials Project"}, {"formula": "RaMnS2", "space_group": "Cmcm", "share_of_atoms": 0.444, "formation_energy_eV_per_atom": -1.762, "structure_is_by_analogy": true}], "energy_above_that_mixture_meV_per_atom": -36}, "notes_on_the_results": {"notes": ["Through its 10 S, Ra shares faces with 8 La, edges with 4 Ra and 4 Mn, and corners with 2 Ra and 8 La. Through its 8 S, La shares faces with 4 Ra and 5 La, edges with 2 Mn, and corners with 4 Ra, 2 La and 2 Mn. Through its 4 S, Mn shares edges with 4 Ra and 4 La, and corners with 4 La.", "The formation energy is relative to bcc Ra, double hcp La, antiferromagnetic δ-Mn (lower in r²SCAN+rVV10 than its usual form) and orthorhombic S₈.", "The relaxed crystal is itself among the listed phases, one built by analogy with a form of BaLa₂MnS₅.", "The band gap is indirect, from Γ to the zone-boundary point k = (0, 0, 1). The least direct gap lies at Γ. Here k is in the reciprocal axes of the conventional cell."]}, "run_times": {"relaxation_and_ground_state": ["r²SCAN+rVV10 single point, 5 runs (18 atoms, spin-polarised): from 45 s (3×3×3 k-mesh, light settings) to 2.0 min (3×3×3 k-mesh) on 4 vCPUs (Intel Xeon), summing to 6.7 min.", "r²SCAN+rVV10 single point, 7 runs (spin-polarised): from 15 s (36 atoms, 16 k-points, light settings) to 64 s (18 atoms, 5×5×5 k-mesh) on 16 vCPUs, summing to 4.7 min.", "r²SCAN+rVV10 relaxation (18 atoms, 3×3×3 k-mesh, spin-polarised, 6 steps): 2.4 min on 16 vCPUs (Intel Xeon).", "r²SCAN+rVV10 single point with band energies, 3 runs (18 atoms, spin-polarised): from 42 s (16 k-points, bands at 10 k-points) to 85 s (5×5×5 k-mesh, bands at 37 k-points) on 16 vCPUs (Intel Xeon), summing to 3.5 min.", "r²SCAN+rVV10+SOC single point with band energies (18 atoms, 16 k-points, bands at 10 k-points): 3.0 min on 16 vCPUs (Intel Xeon).", "Together these used 4.0 vCPU-hours."]}}